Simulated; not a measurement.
{"formula": "W2IrB2", "space_group": "Immm", "property": "Mössbauer parameters", "of": {"nucleus": "193Ir"}, "method": {"name": "r²SCAN", "program": "dft", "known_error": "These runs use's own PAW data, which differ from the ground state's."}, "notes": ["Spin–orbit coupling is left out, which can move the gradients at and beside W and Ir. In our tests it moved some heavy elements' by next to nothing, and Bi's in Bi₂Se₃ by over half."], "structure": {"cell": {"a": 3.243, "b": 4.734, "c": 7.361}, "sites": [["W", "4i", 0, 0, 0.3057], ["Ir", "2b", 0, 0.5, 0.5], ["B", "4g", 0, 0.3118, 0]], "relaxed_in": "r²SCAN", "starting_structure": "a calculated one from the Alexandria database"}, "values": {"sites": {"Ir": {"isomer_shift_mm_per_s": 0.49, "quadrupole_splitting_mm_per_s": 0.51, "Vzz_1e21_V_per_m2": 3.14, "asymmetry": 0.53, "Vzz_axis": "along a"}}}, "ground_state": {"method": "r²SCAN", "program": "dft", "energy_above_hull_meV_per_atom": 56, "magnetic_order": "none"}, "notes_on_the_results": {"notes": ["The parameters are for atoms at rest. Velocities are for the γ ray of 73 keV. The splitting has the sign of eQVzz, for the ground level's tabulated quadrupole moment Q of +751 mb (Stone, IAEA, INDC(NDS)-0833, 2021).", "By Löwdin's projections in the DFT code, Ir's d orbitals hold 7.81 electrons, and dxy + dx²−y² − (dxz + dyz)/2 − dz² is −0.11, with z along the axis of Vzz. These counts move charge from anions to cations, so they compare only between sites with like neighbours, and to about 0.03 electron. A positive imbalance makes Vzz more positive, but uneven p orbitals, which aren't counted, often outweigh it.", "The isomer shift is against Ir metal, from the density at the nucleus by a straight line that is fitted to the measured shifts of 7 sites. So few sites make the known error itself unsure, and five of them are complex ions, which we calculated in salts of our own choice."]}, "run_times": {"this_property": ["r²SCAN single point with electric field gradients (5 atoms, 6,912 k-points): 37 s on 4 vCPUs (Intel Xeon).", "r²SCAN single point with electric field gradients on a coarser k-mesh as a check (5 atoms, 3,600 k-points): 15 s on 4 vCPUs (Intel Xeon).", "r²SCAN single point (5 atoms, 1,600 k-points): 14 s on 4 vCPUs (AMD EPYC).", "Together these used 4.4 vCPU-minutes."]}}